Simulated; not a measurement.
{"formula": "Sr2MnTe2F2", "space_group": "P-4m2", "property": "surface energy and band edges", "of": {"face": "(1 1 0)", "terminations": ["Sr2Te2, with MnF2 at 1.50 Å beneath it as cut", "MnF2, with Sr2Te2 at 1.50 Å beneath it as cut"]}, "method": {"name": "r²SCAN on a slab, with HSE06 for the band edges that are marked so", "program": "dft", "known_error": "Magnets with a gap are untested, and on ten faces of other crystals ionisation energies were on average 0.8 eV too low in r²SCAN and 0.4 eV off in HSE06, and up to 1.7 and 1.1 too low."}, "notes": ["The slab was started in the crystal's magnetic order, and no other was tried at the face.", "The band edges are the crystal's own, and leave out the face's states in the gap, which either side may hold.", "The moments are sizes, for each element's outermost atoms, however deep those lie. Each is within a sphere whose radius is about 0.4 of its atom's shortest bond, so a change in that bond at the face changes the value by that alone.", "The cut breaks 7.0 Sr–F (2.51 Å), 7.0 Sr–Te (3.47 Å) and 3.5 Mn–Te (2.72 Å) bonds per nm², for the two new faces together.", "The slab's two sides differ, so its energy and stress are their means, and any pair of numbers is in the order of the terminations.", "The slab's atoms weren't shaken in DFT, so any distortion that orders the orbitals at the face may have been missed. In our tests with a U on six faces whose ions have a choice of orbitals, shaking lowered two surface energies, by 12 and 23%.", "The slab is bare and stoichiometric. A learned potential (PET-OMat) chose its cut and starting positions, from which r²SCAN relaxed it, with its middle held. A reconstruction may have been missed.", "The values leave out spin–orbit coupling.", "The remaining notes are on the crystal's structure and ground state.", "r²SCAN can choose the wrong magnetic order, or give one to a crystal that really has none."], "caution": "Some of these results are doubtful; see the notes after them.", "structure": {"cell": {"a": 4.254, "c": 9.516}, "sites": [["Sr", "2g", 0, 0.5, 0.3603], ["Mn", "1a", 0, 0, 0], ["Te", "2g", 0, 0.5, 0.8216], ["F", "1c", 0.5, 0.5, 0.5], ["F", "1d", 0, 0, 0.5]], "relaxed_in": "r²SCAN", "starting_structure": "a calculated one from the Open Quantum Materials Database", "slab": {"atoms": 42, "thickness_A": 18.0, "surface_cell": {"a": 6.02, "b": 9.52, "gamma": 90.0}}}, "values": {"mean_surface_energy_J_per_m2": 0.59, "ionisation_energy_eV": [4.81, 6.33], "electron_affinity_eV": [2.86, 4.38], "ionisation_energy_hse06_eV": [5.09, 6.72], "electron_affinity_hse06_eV": [2.49, 4.12], "filled_surface_states_above_valence_top_eV": 0.18, "empty_surface_states_below_conduction_bottom_eV": 0.21, "mean_tensile_surface_stress_averaged_over_directions_N_per_m": 0.0, "outer_atoms_move_out_from_slab_middle_A": [{"Sr": -0.25, "Te": 0.23}, {"Mn": -2.82, "F": -0.21}], "moment_within_spheres_of_topmost_atoms_μB": [{"Mn": 4.41}, {"Mn": 4.17}], "their_moment_within_spheres_in_the_crystal_μB": [{"Mn": 4.31}, {"Mn": 4.31}]}, "ground_state": {"method": "r²SCAN", "program": "dft", "energy_above_hull_meV_per_atom": 5, "magnetic_order": "antiferromagnetic"}, "notes_on_the_results": {"notes": ["Relaxing forms new Mn–Te bonds of 2.83 Å in place of severed ones.", "It moves Mn atoms by up to 2.8 Å, so the values are of a face that has rearranged, and may no longer end as it was cut.", "The remaining notes are on the crystal's structure and ground state.", "Without a U, the gap in r²SCAN of a compound with moments on an open d shell can be several times too narrow."]}, "run_times": {"this_property": ["The learned potential PET-OMat, first guess at the structure, which DFT may not use (14 atoms): 9 s on 4 vCPUs (AMD EPYC).", "The learned potential PET-OMat, screening and relaxations of candidate slabs, 5 runs (at most 96 atoms): from 41 s (1 face) to 3.0 min (12 faces) on 16 vCPUs (AMD EPYC), summing to 7.0 min.", "r²SCAN single point, 18 runs (spin-polarised): from 45 s (14 atoms, 136 k-points) to 19 min (70 atoms, 27 k-points, cell with vacuum) on 16 vCPUs (Intel Xeon), summing to 87 min.", "r²SCAN single point, 4 runs (spin-polarised): from 27 s (14 atoms, 48 k-points) to 73 s (28 atoms, 4 k-points, cell with vacuum) on 4 vCPUs (Intel Xeon), summing to 2.9 min.", "r²SCAN single point, 2 runs (112 atoms, spin-polarised, cell with vacuum): 15 min (21 k-points) and 24 min (27 k-points) on 32 vCPUs (Intel Xeon).", "r²SCAN relaxation in a fixed cell, 5 runs (spin-polarised, cell with vacuum): from 60 s (28 atoms, 6 k-points, 5 steps) to 14 min (70 atoms, 12 k-points, 5 steps) on 16 vCPUs (Intel Xeon), summing to 28 min.", "r²SCAN relaxation in a fixed cell, 2 runs (112 atoms, spin-polarised, cell with vacuum): 12 min (9 k-points, 8 steps) and 17 min (12 k-points, 6 steps) on 32 vCPUs (Intel Xeon).", "r²SCAN single point with band energies, 2 runs (spin-polarised, cell with vacuum): 3.9 min (42 atoms, 12 k-points, bands at 17 k-points) and 14 min (112 atoms, 8 k-points, bands at 9 k-points) on 16 vCPUs (Intel Xeon).", "r²SCAN single point with band energies (14 atoms, 32 k-points, bands at 1 k-point, spin-polarised): 20 s on 4 vCPUs (Intel Xeon).", "r²SCAN single point with band energies (112 atoms, 27 k-points, bands at 11 k-points, spin-polarised, cell with vacuum): 29 min on 32 vCPUs (Intel Xeon).", "HSE06 single point with band energies (14 atoms, 32 k-points, bands at 3 k-points, spin-polarised): 45 s on 16 vCPUs (AMD EPYC).", "HSE06 single point, 3 runs (spin-polarised, cell with vacuum): from 2.1 min (28 atoms, 4 k-points) to 27 min (70 atoms, 4 k-points) on 16 vCPUs (Intel Xeon), summing to 37 min.", "Together these used 100 vCPU-hours.", "These runs were for 5 cuts of its faces together."]}}